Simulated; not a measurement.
{"material": "Mo₀.₂₅W₀.₇₅Se₂ on PtSeS", "family": "stacked monolayers of transition-metal dichalcogenides", "design": {"first": "PtSeS", "second": "Mo0.25W0.75Se2"}, "what": "The band offsets of one monolayer on another. The barrier for an electron is the second sheet's conduction edge less the first's, and for a hole the first's valence edge less the second's. Where a sheet's two faces are of different elements, the one named last faces the other sheet. A polar sheet's free structure may be given either way up. No sheet's stability was tested. Structures are Cartesian, in Å.", "method": "Each free sheet is relaxed in r²SCAN+rVV10 within its structure type, after a rough relaxation in PBEsol. Its band edges against the vacuum are HSE06's, with r²SCAN's shift by spin–orbit coupling. A slightly strained common cell, relaxed in r²SCAN+rVV10, adds the dipole that joining makes. It stands for a twisted or incommensurate stack, on which the spacing and binding depend. The sheets' mixing of states and screening of each other are left out, as are excitons, and an alloy is one ordered cell. All is in VASP, without spin polarisation.", "check_against_measurements": {"summary": "Five measured barriers for electrons, all between dichalcogenides of Mo, W or Pt, were missed by 0.07 eV on average, and the difference between two that share a sheet by 0.13 eV, against 0.29 for predicting no change. Three are differences of excitons' energies that neglect their binding, so are probably too small (Baranowski 2017, Catanzaro 2023, Zhao 2024), one is converted from a valence offset (Li 2021, with Goryca 2019's gaps), and the only one from tunnelling spectra was missed by 0.26 eV (Zhang 2025). No polar sheet, no sheet of Zr, Hf or Pd, and no gap or binding energy was checked.", "properties": {"barrier for electrons": {"bar": "missed, with only five measured junctions and four independent changes, where it asks for six of each (their error in a change was 0.13 eV, against 0.29 for predicting none)", "least_change_taken_as_resolved": "0.3 eV"}}, "failed": {"barrier for holes": "an error in a change of 1.12 eV, against a bar of 0.35 and 1.07 for predicting no change, mostly through three doubtful measurements among nine"}}, "first": {"name": "PtSeS", "formula": "PtSeS", "structure_type": "octahedra, like CdI₂", "edges_against_the_facing_vacuum_eV": {"r2SCAN": {"valence": -6.623, "conduction": -4.838}, "HSE06": {"valence": -6.923, "conduction": -4.655}, "HSE06_with_spin_orbit_shift": {"valence": -6.786, "conduction": -4.675}}, "edges_in_this_cell's_zone": ["Γ", "0.45 Å⁻¹ from Γ"], "gap_eV": 2.111, "least_direct_gap_eV": 2.29, "vacuum_rise_from_far_to_facing_side_eV": 0.744, "before_relaxing": {"symbols": ["S", "Pt", "Se"], "cell": [[3.4463, 0.0, 0.0], [-1.72315, 2.984583, 0.0], [0.0, 0.0, 16.970596]], "positions": [[-0.0, 1.989722, 7.0], [0.0, 0.0, 8.359818], [1.72315, 0.994861, 9.970596]]}, "relaxed": {"symbols": ["S", "Pt", "Se"], "cell": [[3.606292, 0.0, 0.0], [-1.803146, 3.12314, 0.0], [0.0, 0.0, 16.576884]], "positions": [[-0.0, 2.082093, 7.0], [-0.0, 0.0, 8.224162], [1.803146, 1.041047, 9.576884]]}}, "second": {"name": "Mo0.25W0.75Se2", "formula": "MoW3Se8", "structure_type": "trigonal prisms, with the metals ordered in a 2×2 cell", "edges_against_the_facing_vacuum_eV": {"r2SCAN": {"valence": -5.37, "conduction": -3.743}, "HSE06": {"valence": -5.562, "conduction": -3.591}, "HSE06_with_spin_orbit_shift": {"valence": -5.36, "conduction": -3.618}}, "edges_in_this_cell's_zone": ["K", "K"], "gap_eV": 1.741, "least_direct_gap_eV": 1.741, "vacuum_rise_from_far_to_facing_side_eV": -0.0, "before_relaxing": {"symbols": ["Se", "Mo", "Se", "Se", "W", "Se", "Se", "W", "Se", "Se", "W", "Se"], "cell": [[6.7072, 0.0, 0.0], [-3.3536, 5.808606, 0.0], [0.0, 0.0, 17.349461]], "positions": [[-0.0, 1.936202, 7.0], [0.0, 0.0, 8.674731], [-0.0, 1.936202, 10.349461], [-1.6768, 4.840505, 7.0], [-1.6768, 2.904303, 8.674731], [-1.6768, 4.840505, 10.349461], [3.3536, 1.936202, 7.0], [3.3536, 0.0, 8.674731], [3.3536, 1.936202, 10.349461], [1.6768, 4.840505, 7.0], [1.6768, 2.904303, 8.674731], [1.6768, 4.840505, 10.349461]]}, "relaxed": {"symbols": ["Se", "Mo", "Se", "Se", "W", "Se", "Se", "W", "Se", "Se", "W", "Se"], "cell": [[6.612208, 0.0, 0.0], [-3.306104, 5.72634, 0.0], [0.0, 0.0, 17.330514]], "positions": [[-0.0, 1.909514, 7.0], [-0.0, 0.0, 8.665257], [-0.0, 1.909514, 10.330514], [-1.652416, 4.771583, 7.0], [-1.647469, 2.866394, 8.665257], [-1.652416, 4.771583, 10.330514], [3.306104, 1.90878, 7.003111], [-0.0, 5.719893, 8.665257], [3.306104, 1.90878, 10.327403], [1.652416, 4.771583, 7.0], [1.647469, 2.866394, 8.665257], [1.652416, 4.771583, 10.330514]]}}, "alignment": "type II, with electrons in PtSeS and holes in Mo₀.₂₅W₀.₇₅Se₂, 0.84 eV apart", "barriers_from_first_into_second_eV": {"electron": 0.905, "hole": -1.275}, "stack": {"principal_strains": [[0.0086, 0.0086], [-0.0083, -0.0083]], "spacing_A": 3.41, "rigid_binding_meV_per_A2": 16.26, "rise_of_second_sheet_by_the_dipole_eV": -0.152, "before_relaxing": {"symbols": ["S", "Pt", "Se", "S", "Pt", "Se", "S", "Pt", "Se", "S", "Pt", "Se", "S", "Pt", "Se", "S", "Pt", "Se", "S", "Pt", "Se", "S", "Pt", "Se", "S", "Pt", "Se", "S", "Pt", "Se", "S", "Pt", "Se", "S", "Pt", "Se", "S", "Pt", "Se", "Se", "Mo", "Se", "Se", "W", "Se", "Se", "W", "Se", "Se", "W", "Se", "Se", "Mo", "Se", "Se", "W", "Se", "Se", "W", "Se", "Se", "W", "Se", "Se", "Mo", "Se", "Se", "W", "Se", "Se", "W", "Se", "Se", "W", "Se", "Se", "Mo", "Se", "Se", "W", "Se", "Se", "W", "Se", "Se", "W", "Se"], "cell": [[13.114011, 0.0, 0.0], [-6.557005, 11.357067, 0.0], [0.0, 0.0, 23.246398]], "positions": [[-1.513155, 9.027413, 9.576884], [-3.026309, 10.483447, 8.352722], [-3.530694, 8.444998, 7.0], [2.017541, 8.153792, 9.576884], [0.504386, 9.609826, 8.352722], [1e-06, 7.571378, 7.0], [5.548236, 7.280171, 9.576884], [4.035081, 8.736205, 8.352722], [3.530696, 6.697757, 7.0], [9.078931, 6.406551, 9.576884], [7.565776, 7.862585, 8.352722], [7.061392, 5.824137, 7.0], [-0.504385, 5.53293, 9.576884], [-2.01754, 6.988964, 8.352722], [-2.521925, 4.950516, 7.0], [3.02631, 4.65931, 9.576884], [1.513156, 6.115344, 8.352722], [1.008771, 4.076896, 7.0], [6.557006, 3.785689, 9.576884], [5.043851, 5.241723, 8.352722], [4.539466, 3.203275, 7.0], [10.087701, 2.912069, 9.576884], [8.574546, 4.368103, 8.352722], [8.070161, 2.329655, 7.0], [0.504385, 2.038448, 9.576884], [-1.00877, 3.494482, 8.352722], [11.600857, 1.456034, 7.0], [4.03508, 1.164828, 9.576884], [2.521925, 2.620862, 8.352722], [2.017541, 0.582413, 7.0], [7.565776, 0.291207, 9.576884], [6.052621, 1.747241, 8.352722], [-1.008769, 11.06586, 7.0], [4.539466, 10.774654, 9.576884], [9.583316, 0.873621, 8.352722], [2.521926, 10.19224, 7.0], [-5.04385, 9.901033, 9.576884], [0.0, 0.0, 8.352722], [6.052622, 9.318619, 7.0], [-1.328621, 4.901747, 16.246398], [-2.968502, 5.848534, 14.581141], [-1.328621, 4.901747, 12.915884], [1.948621, 4.901747, 16.246398], [0.310001, 5.84214, 14.581141], [1.948621, 4.901747, 12.915884], [10.145509, 2.062845, 16.243287], [1.943715, 3.012463, 14.581141], [10.145509, 2.062845, 12.918995], [0.31, 2.063573, 16.246398], [-1.323714, 3.012463, 14.581141], [0.31, 2.063573, 12.915884], [5.228385, 4.901747, 16.246398], [3.588503, 5.848534, 14.581141], [5.228385, 4.901747, 12.915884], [8.505627, 4.901747, 16.246398], [6.867007, 5.84214, 14.581141], [8.505627, 4.901747, 12.915884], [3.588503, 2.062845, 16.243287], [8.500721, 3.012463, 14.581141], [3.588503, 2.062845, 12.918995], [6.867006, 2.063573, 16.246398], [5.233291, 3.012463, 14.581141], [6.867006, 2.063573, 12.915884], [-4.607123, 10.580281, 16.246398], [0.31, 0.17, 14.581141], [-4.607123, 10.580281, 12.915884], [-1.329881, 10.580281, 16.246398], [-2.968501, 11.520674, 14.581141], [-1.329881, 10.580281, 12.915884], [6.867006, 7.741378, 16.243287], [-1.334787, 8.690997, 14.581141], [6.867006, 7.741378, 12.918995], [-2.968502, 7.742106, 16.246398], [-4.602217, 8.690996, 14.581141], [-2.968502, 7.742106, 12.915884], [1.949883, 10.580281, 16.246398], [6.867006, 0.17, 14.581141], [1.949883, 10.580281, 12.915884], [5.227125, 10.580281, 16.246398], [3.588504, 11.520674, 14.581141], [5.227125, 10.580281, 12.915884], [0.310001, 7.741378, 16.243287], [5.222218, 8.690997, 14.581141], [0.310001, 7.741378, 12.918995], [3.588504, 7.742106, 16.246398], [1.954789, 8.690996, 14.581141], [3.588504, 7.742106, 12.915884]]}, "relaxed": {"symbols": ["S", "Pt", "Se", "S", "Pt", "Se", "S", "Pt", "Se", "S", "Pt", "Se", "S", "Pt", "Se", "S", "Pt", "Se", "S", "Pt", "Se", "S", "Pt", "Se", "S", "Pt", "Se", "S", "Pt", "Se", "S", "Pt", "Se", "S", "Pt", "Se", "S", "Pt", "Se", "Se", "Mo", "Se", "Se", "W", "Se", "Se", "W", "Se", "Se", "W", "Se", "Se", "Mo", "Se", "Se", "W", "Se", "Se", "W", "Se", "Se", "W", "Se", "Se", "Mo", "Se", "Se", "W", "Se", "Se", "W", "Se", "Se", "W", "Se", "Se", "Mo", "Se", "Se", "W", "Se", "Se", "W", "Se", "Se", "W", "Se"], "cell": [[13.114011, 0.0, 0.0], [-6.557005, 11.357067, 0.0], [0.0, 0.0, 23.310777]], "positions": [[-1.513718, 9.02348, 9.550564], [-3.025185, 10.482069, 8.338498], [-3.530914, 8.44333, 7.001534], [2.016525, 8.156821, 9.550079], [0.503919, 9.609654, 8.340508], [0.00026, 7.571519, 7.003299], [5.545654, 7.278074, 9.548378], [4.03311, 8.735061, 8.33823], [3.531907, 6.697903, 7.001013], [9.078427, 6.4079, 9.547742], [7.564998, 7.861169, 8.336731], [7.061467, 5.823804, 7.0], [-0.497416, 5.536928, 9.545363], [-2.017604, 6.989862, 8.339202], [-2.52261, 4.950987, 7.001245], [3.031657, 4.658102, 9.544647], [1.51367, 6.116063, 8.338557], [1.010076, 4.077911, 7.001737], [6.557648, 3.786532, 9.548651], [5.044317, 5.241319, 8.336945], [4.540242, 3.204203, 7.000779], [10.085554, 2.919051, 9.542337], [8.574196, 4.369163, 8.336893], [8.068738, 2.330451, 7.000969], [0.507315, 2.038235, 9.53542], [-1.008776, 3.496675, 8.336598], [11.600087, 1.456542, 7.002235], [4.037845, 1.15969, 9.544552], [2.52391, 2.620737, 8.33615], [2.017678, 0.581466, 7.002369], [7.563231, 0.292835, 9.547739], [6.053395, 1.747005, 8.338068], [-1.009209, 11.065898, 7.002048], [4.532102, 10.776875, 9.541239], [9.581363, 0.874534, 8.337076], [2.520786, 10.192608, 7.002127], [-5.047285, 9.893736, 9.542031], [-0.000328, -0.000676, 8.337711], [6.052007, 9.317433, 7.001672], [-1.330137, 4.902773, 16.307678], [-2.970374, 5.848721, 14.630149], [-1.334508, 4.898115, 12.957037], [1.949043, 4.903531, 16.307959], [0.307305, 5.842959, 14.631248], [1.943093, 4.903472, 12.95604], [10.144684, 2.062261, 16.305417], [1.943151, 3.014614, 14.635578], [10.146299, 2.055949, 12.963502], [0.310176, 2.062724, 16.310777], [-1.325446, 3.011864, 14.636461], [0.307392, 2.062609, 12.968277], [5.228032, 4.90237, 16.305147], [3.587671, 5.848823, 14.62959], [5.225831, 4.903298, 12.949684], [8.505785, 4.902136, 16.306216], [6.867169, 5.842065, 14.628253], [8.506273, 4.899576, 12.950537], [3.589682, 2.063668, 16.304877], [8.500101, 3.011629, 14.630298], [3.585074, 2.068494, 12.961356], [6.867069, 2.062212, 16.305949], [5.234133, 3.013375, 14.629743], [6.866891, 2.061579, 12.949874], [-4.606367, 10.580294, 16.308345], [0.311308, 0.169649, 14.638164], [-4.60434, 10.586619, 12.960552], [-1.328446, 10.580675, 16.306419], [3.590702, 0.166107, 14.632641], [-1.327809, 10.584319, 12.950447], [6.867906, 7.740822, 16.303259], [-1.33461, 8.692258, 14.628752], [6.871309, 7.743193, 12.956103], [-2.967905, 7.741044, 16.305966], [-4.600297, 8.691556, 14.631368], [-2.968041, 7.743327, 12.949888], [1.948858, 10.579699, 16.30605], [6.86787, 0.169666, 14.629164], [1.952326, 10.57696, 12.95168], [5.227887, 10.579685, 16.309692], [10.146277, 0.160722, 14.633753], [5.234558, 10.579493, 12.962017], [0.309908, 7.741847, 16.302473], [5.223784, 8.689459, 14.631716], [0.307557, 7.740626, 12.952877], [3.588549, 7.740541, 16.306157], [1.955183, 8.689283, 14.62934], [3.58966, 7.740901, 12.950495]]}}, "run_times": ["r²SCAN+rVV10 relaxation of a free sheet in VASP, on 9×9 k-points (3 atoms): 334 s on 16 vCPUs (Intel Xeon).", "r²SCAN and HSE06 bands of a free sheet in VASP, on 18×18 k-points (3 atoms): 274 s on 16 vCPUs (AMD EPYC).", "r²SCAN bands of a free sheet with spin–orbit coupling in VASP, on 36×36 k-points (3 atoms): 374 s on 16 vCPUs (Intel Xeon).", "r²SCAN+rVV10 relaxation of a free sheet in VASP, on 5×5 k-points (12 atoms): 1,247 s on 16 vCPUs (Intel Xeon).", "r²SCAN and HSE06 bands of a free sheet in VASP, on 6×6 k-points (12 atoms): 261 s on 60 vCPUs (Intel Xeon).", "r²SCAN bands of a free sheet with spin–orbit coupling in VASP, on 6×6 k-points (12 atoms): 199 s on 60 vCPUs (Intel Xeon).", "r²SCAN+rVV10 search for the stack's spacing in VASP, on 2×2 k-points (87 atoms): 6,347 s on 60 vCPUs (AMD EPYC).", "r²SCAN+rVV10 relaxation of the stack in VASP, on 2×2 k-points (87 atoms): 2,220 s on 60 vCPUs (AMD EPYC).", "r²SCAN+rVV10 energy and dipole of the stack in VASP, on 2×2 k-points (87 atoms): 1,222 s on 60 vCPUs (AMD EPYC).", "r²SCAN+rVV10 energy and dipole of the stack's lower sheet in VASP, on 2×2 k-points (39 atoms): 498 s on 60 vCPUs (AMD EPYC).", "r²SCAN+rVV10 energy and dipole of the stack's upper sheet in VASP, on 2×2 k-points (48 atoms): 574 s on 60 vCPUs (Intel Xeon)."]}